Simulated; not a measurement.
{"formula": "BaCrF5", "space_group": "P2_12_12_1", "property": "altermagnetism and spin splitting", "method": {"name": "r²SCAN+U (U = 1 eV on Cr)", "program": "dft", "known_error": "Its classing of a given order agreed with a second analysis for all 137 antiferromagnets in our tests, and r²SCAN overstated the largest splitting by 40% in the one metal that we set against photoemission (Yang et al., arXiv:2405.12575)."}, "notes": ["In the calculated order, spins are opposed in all of the Cr–Cr pairs at 3.60 Å and in none at 4.91 Å. The real crystal's pattern can be another.", "A mean splitting is over a k-mesh with points where symmetry allows no splitting, which in our tests made it typically 5% too low, and can hide most of a small one.", "The search can miss an order that alternates from cell to cell, which would be no altermagnet. In our tests on 166 altermagnets that such a search had put below all other sorts of order, a missed one cut that lead by over 25% in a quarter of them, and lay below the altermagnet in two.", "The remaining notes are on the crystal's structure and ground state.", "In our tests on five chlorides and bromides, the gap in r²SCAN with a U was up to 1.5 eV too narrow. We have tested no fluoride, whose gap may be several eV too narrow.", "r²SCAN+U can choose the wrong magnetic order, or give one to a crystal that really has none."], "caution": "Some of these results are doubtful; see the notes after them.", "structure": {"cell": {"a": 4.911, "b": 5.707, "c": 13.94}, "sites": [["Ba", "4a", 0.2285, 0.1593, 0.1583], ["Cr", "4a", 0.1729, 0.146, 0.4156], ["F", "4a", 0.0135, 0.8704, 0.002], ["F", "4a", 0.0239, 0.8955, 0.4863], ["F", "4a", 0.1282, 0.6508, 0.1683], ["F", "4a", 0.1741, 0.0743, 0.8297], ["F", "4a", 0.1935, 0.6018, 0.8392]], "relaxed_in": "r²SCAN+U (U = 1 eV on Cr)", "starting_structure": "a calculated one from the Materials Project"}, "values": {"is_altermagnet": true, "largest_spin_moment_within_a_sphere_μB": 2.38, "wave_type": "d", "mean_splitting_in_the_top_1_eV_of_filled_states_eV": 0.004, "mean_splitting_in_the_bottom_1_eV_of_empty_states_eV": 0.004, "largest_splitting_in_those_filled_states_eV": 0.013, "is_clearly_below_other_sorts_of_order": false, "best_other_order_less_best_altermagnet_meV_per_magnetic_atom": 0.0}, "ground_state": {"method": "r²SCAN+U", "program": "dft", "energy_above_hull_meV_per_atom": 0, "magnetic_order": "antiferromagnetic"}, "notes_on_the_results": {"notes": ["It is an altermagnet, of d-wave type. No translation or inversion takes one spin's atoms to the other's, but a twofold screw rotation does. So the two spins' bands are split, with a sign that changes across two surfaces through Γ. Of the orders that were searched, the best that isn't an altermagnet lies within 0.5 meV per Cr of it, which is too close to rank. That compares the best order of each sort on the structure and k-points of the search's rougher runs, and so leaves out what each gains by relaxing. Some planes of its magnetic atoms lie 4.6 Å apart, and with the spins reversed in every other period across those it would be no altermagnet. With no atom moved, that order lies within 0.5 meV per Cr of it, which is too close to rank. The energy that is given for the best other order counts that one too.", "The splittings leave out spin–orbit coupling, and are between each band and the same band of the other spin at its k-point. The largest splitting found in the top 1 eV of the filled states is 0.013 eV, between −0.23 and −0.22 eV from the valence top, at a point near k = (0.14, 0.25, 0). Bands are paired in order of energy, which understates a splitting where they cross. Here k is in the reciprocal axes of the conventional cell."]}, "run_times": {"this_property": ["r²SCAN+U single point, 2 runs (spin-polarised): 31 s (28 atoms, 36 k-points) and 59 s (56 atoms, 18 k-points) on 16 vCPUs (AMD EPYC)."]}}